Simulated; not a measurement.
{"formula": "Sr2US4", "space_group": "Pbam", "property": "relaxed structure and formation energy", "method": {"name": "r²SCAN+rVV10", "program": "dft", "known_error": "On compounds of Pa to Cm in our tests, with or without rVV10, it missed over 50 measured formation enthalpies by 0.07 to 0.08 eV per atom and 147 volumes by 2.2% on average. Its competing phases and elements may have used any of our builds. Put on one zero, their energies agreed within 0.13 meV per atom in nine of ten, but about one magnetic run in fifty ended in another state."}, "notes": ["A learned potential took the relaxation's first steps, and DFT finished it. No distortion of lower symmetry was looked for, except any that an order of spins or orbitals brings, so the crystal may be unstable against one.", "The values with spin–orbit coupling rest on a further run, with no atom moved and the spins started along c. All the others leave it out. With Pa to Cm we haven't tested the coupling's effect on the formation energy against measurement, and it can differ much between functionals and between programs.", "The hull is built from a list of measured and predicted phases of these elements, in the same method. Most of those were relaxed by a learned potential and then loosely by DFT, which in a few left the potential's cell as it was.", "In our tests the cohesive energies of Th to Cm missed by up to 1 eV per atom.", "A label such as S1 counts that element's sites, in the structure's order.", "Our list of phases has no other structure of this formula, so none was compared.", "A partly filled 5f shell has several states in r²SCAN, and a calculation can end in one that is up to 0.1 eV per atom above the lowest, with another gap and another ranking of the magnetic orders.", "The moments on uranium are the spins alone, without the orbital moment, which opposes the spin and is usually as large or larger. The real moments on uranium, and their order, may be quite different, or they may vanish.", "Uranium has no stable isotope, so this crystal is radioactive.", "With spin–orbit coupling a gap in r²SCAN+rVV10 is usually too narrow, so it needn't be nearer the real one than the gap without.", "r²SCAN+rVV10 can choose the wrong magnetic order, or give one to a crystal that really has none."], "caution": "Some of these results are doubtful; see the notes after them.", "values": {"formation_energy_eV_per_atom": -2.205, "energy_above_hull_meV_per_atom": 13, "cohesive_energy_eV_per_atom": 5.38, "band_gap_eV": 0.59, "gap_is_direct": false, "least_direct_gap_eV": 0.81, "density_g_per_cm3": 4.84, "volume_Å3_per_atom": 26.56, "magnetic_order": "ferromagnetic", "kind_of_order_is_decided_in_this_method": false, "net_moment_μB_per_formula_unit": 2.0, "formation_energy_with_spin_orbit_eV_per_atom": -2.206, "band_gap_with_spin_orbit_eV": 0.48, "dimensions_of_bonding": 3, "is_polar": false, "nearest_neighbours_Å": {"U–S": 2.65, "Sr–S": 2.97}, "neighbours": {"Sr": "7 S at 2.97 to 3.41 Å", "U": "6 S (2 at 2.65 and 4 at 2.77 Å) [US₆ octahedron, angles 81 to 99°]", "S1": "2 U at 2.77 Å and 3 Sr (1 at 3.04, 1 at 3.08 and 1 at 3.41 Å)", "S2": "1 U at 2.65 Å and 4 Sr (2 at 2.97 and 2 at 2.98 Å)"}, "lowest_mixture_of_other_formulas": [{"formula": "SrU2S5", "space_group": "P2_1/c", "share_of_atoms": 0.571, "formation_energy_eV_per_atom": -2.016, "structure_is_from": "the Materials Project"}, {"formula": "SrS", "space_group": "Fm-3m", "share_of_atoms": 0.429, "formation_energy_eV_per_atom": -2.489, "structure_is_from": "the Materials Project"}], "energy_above_that_mixture_meV_per_atom": 13}, "structure": {"cell": {"a": 7.336, "b": 11.992, "c": 4.227}, "sites": [["Sr", "4g", 0.0837, 0.3176, 0], ["U", "2b", 0, 0, 0.5], ["S", "4g", 0.2314, 0.0483, 0], ["S", "4h", 0.1346, 0.795, 0.5]], "relaxed_in": "r²SCAN+rVV10", "before_relaxation": {"source": "a calculated one from the Alexandria database", "space_group": "Pbam", "cell": {"a": 7.375, "b": 12.176, "c": 4.21}, "sites": [["Sr", "4g", 0.0839, 0.3178, 0], ["U", "2b", 0, 0, 0.5], ["S", "4g", 0.2291, 0.0471, 0], ["S", "4h", 0.1326, 0.7966, 0.5]]}}, "notes_on_the_results": {"notes": ["Through its 7 S, Sr shares faces with 2 Sr, edges with 3 Sr and 4 U, and corners with 6 Sr and 2 U. Through its 6 S, U shares edges with 8 Sr and 2 U, and corners with 4 Sr.", "The formation energy is relative to fcc Sr (ferromagnetic in r²SCAN+rVV10, unlike the real metal; the moments lower that metal by about 8 meV per Sr atom), α-U and orthorhombic S₈.", "The relaxed crystal is itself among the listed phases, one from Alexandria.", "The magnetic order is undecided, since the lowest states are too close to rank with confidence.", "The gap depends on the order: in r²SCAN+rVV10 and on the same k-points, another state, with opposed spins and no net moment, has a gap that is 0.05 eV wider.", "The band gap is indirect, from the zone-boundary point k = (0.5, 0.5, 0) to the zone-boundary point k = (0, 0, 0.5). Both edges of the gap belong to the majority spin. The least direct gap within one spin lies at the zone-boundary point k = (0, 0, 0.5). r²SCAN puts the filled 5f levels of uranium too high and the empty ones too low, so the real gap may be much wider than r²SCAN's. Here k is in the reciprocal axes of the conventional cell.", "A run with spin–orbit coupling can settle in several states, so it was started both afresh and from the saved density of a run without the coupling. The start from the density gives the values with the coupling, since it ended 29 meV per uranium atom below the fresh start, which had no gap, or one under 0.05 eV. These starts can't rule out a still lower state. Each run that read the density was on the DFT code, and its time includes a repeat of the run that saved it."]}, "run_times": {"relaxation_and_ground_state": ["The learned potential PET-OMat, first guess at the structure, which DFT may not use (14 atoms): 8 s on 4 vCPUs (AMD EPYC).", "r²SCAN+rVV10 single point, 6 runs (14 atoms): from 15 s (36 k-points, light settings) to 34 s (24 k-points, spin-polarised) on 4 vCPUs (Intel Xeon), summing to 2.8 min.", "r²SCAN+rVV10 single point, 12 runs (spin-polarised): from 10 s (14 atoms, 36 k-points, light settings) to 68 s (28 atoms, 60 k-points) on 16 vCPUs, summing to 4.7 min.", "r²SCAN+rVV10 relaxation (14 atoms, 60 k-points, spin-polarised, 8 steps): 4.7 min on 16 vCPUs (Intel Xeon).", "r²SCAN+rVV10 single point with band energies, 4 runs (14 atoms, spin-polarised): from 9 s (36 k-points, bands at 14 k-points) to 41 s (120 k-points, bands at 37 k-points) on 16 vCPUs, summing to 1.7 min.", "r²SCAN+rVV10+SOC single point with band energies (14 atoms, 36 k-points, bands at 14 k-points): 28 s on 16 vCPUs (AMD EPYC).", "r²SCAN+rVV10+SOC single point with band energies, 2 runs (14 atoms, 36 k-points): 21 min (bands at 14 k-points) and 58 min (with a search for the band edges over many further k-points) on 4 vCPUs (Intel Xeon).", "Together these used 8.5 vCPU-hours."]}}